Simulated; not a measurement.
{"formula": "LaCoSeO6", "space_group": "P312", "property": "lattice thermal conductivity", "of": {"temperature_K": 300}, "method": {"name": "the phonons' Boltzmann equation with three-phonon, four-phonon and isotope scattering, and wave-like tunnelling between branches, on forces from r²SCAN+U", "program": "The DFT code, phono3py 4.13 and FourPhonon 1.3, with our own scripts for the force constants", "known_error": "In our test of r²SCAN near 300 K on 44 crystals that are bonded in three dimensions, it lay typically 13% above single crystals' measured values and 50% above polycrystals', and one in ten was off by a factor of 2."}, "notes": ["The crystal is taken as perfectly ordered, and any mixing of its elements on one kind of site, as in a solid solution, would usually lower the conductivity, and greatly if their masses differ widely.", "The conductivity is a mean over directions, for the perfect lattice as it is at 0 K, whether or not that survives to this temperature.", "The force constants were fitted to the forces in 158 randomly displaced supercells, with Born charges found by perturbation theory with r²SCAN+U.", "The strongest bonds set the cubic forces' share, which says little of a loosely held atom.", "The carriers' medians are weighted by the heat that each mode carries, and that of the free path needn't be the product of the other two. These medians follow whichever modes still carry the heat, so more scattering can raise them.", "Branches are counted from the lowest at each wavevector.", "The phonons' mesh has 1,089 wavevectors, and a listed mode's share of the heat is that of all its equivalent wavevectors together. The modes nearest Γ also stand for the longer waves that the mesh misses, so their shares, and those of the lowest frequencies, depend on the mesh.", "Tunnelling between branches is in the conductivity, and is left out of the shares of the heat and of the medians.", "The grains' walls are taken to scatter every phonon. The values by axis within one grain include tunnelling.", "Wavevectors q are in the reciprocal axes of the conventional cell.", "The remaining notes are on the crystal's structure and ground state.", "In a compound of low-spin Fe, Co or Ni without moments, the gap in r²SCAN+U can be too wide as well as too narrow."], "structure": {"cell": {"a": 4.898, "c": 5.225}, "sites": [["La", "1a", 0, 0, 0], ["Co", "1d", "1/3", "2/3", 0.5], ["Se", "1f", "2/3", "1/3", 0.5], ["O", "6l", 0.383, 0.0144, 0.6968]], "relaxed_in": "r²SCAN+U (U = 2.3 eV on Co)", "starting_structure": "a guess, made by putting other elements into another crystal's structure, and relaxing or resizing it with learned potentials"}, "values": {"conductivity_W_per_m_K": 10, "conductivity_by_axis_W_per_m_K": {"a": 11, "b": 11, "c": 8.1}, "isotopically_pure_conductivity_W_per_m_K": 10, "conductivity_in_100_nm_grains_W_per_m_K": 7.1, "conductivity_by_axis_within_one_100_nm_grain_W_per_m_K": {"a": 8.0, "b": 8.0, "c": 5.4}, "frequency_below_which_heat_is_carried_in_100_nm_grains_cm-1": {"50%": 99, "90%": 351}, "percent_of_heat_by_the_lowest_three_branches_in_100_nm_grains": 59, "lattice_thermal_diffusivity_mm2_per_s": 4.1, "isochoric_heat_capacity_MJ_per_m3_K": 2.45, "heat_carriers": {"median_free_path_nm": 21, "median_speed_km_per_s": 3.0, "median_lifetime_ps": 8.4, "percent_of_heat_capacity_that_carries_half_the_heat": 2.7}, "frequency_below_which_heat_is_carried_cm-1": {"50%": 84, "90%": 315}, "percent_of_heat_by_frequency_cm-1": {"0 to 50": 16, "50 to 100": 46, "100 to 150": 13, "150 to 200": 5, "200 to 250": 4, "250 to 300": 4, "300 to 350": 4, "350 to 400": 5, "over 400": 3}, "percent_of_heat_by_branch": {"1": 18, "2": 24, "3": 27, "4": 3, "5": 3, "6": 5, "7 to 27": 19}, "modes_that_carry_the_most_heat": [{"branch": 3, "at": "q = (1/11, 0, 0)", "equivalent_wavevectors": 6, "frequency_cm-1": 51, "speed_km_per_s": 6.8, "lifetime_ps": 44, "percent_of_heat": 7.7}, {"branch": 2, "at": "q = (1/11, 0, 1/9)", "equivalent_wavevectors": 12, "frequency_cm-1": 37, "speed_km_per_s": 3.8, "lifetime_ps": 45, "percent_of_heat": 4.5}, {"branch": 3, "at": "q = (1/11, 0, 1/9)", "equivalent_wavevectors": 12, "frequency_cm-1": 65, "speed_km_per_s": 6.2, "lifetime_ps": 14, "percent_of_heat": 3.6}, {"branch": 1, "at": "q = (1/11, 0, 1/9)", "equivalent_wavevectors": 12, "frequency_cm-1": 32, "speed_km_per_s": 3.9, "lifetime_ps": 24, "percent_of_heat": 2.5}, {"branch": 3, "at": "q = (0, 0, 1/9)", "equivalent_wavevectors": 2, "frequency_cm-1": 45, "speed_km_per_s": 6.2, "lifetime_ps": 44, "percent_of_heat": 2.4}, {"branch": 2, "at": "q = (1/11, 0, 0)", "equivalent_wavevectors": 6, "frequency_cm-1": 30, "speed_km_per_s": 4.1, "lifetime_ps": 32, "percent_of_heat": 2.1}, {"branch": 3, "at": "q = (1/11, 1/11, 0)", "equivalent_wavevectors": 6, "frequency_cm-1": 84, "speed_km_per_s": 6.0, "lifetime_ps": 15, "percent_of_heat": 1.5}, {"branch": 3, "at": "q = (1/11, 0, 2/9)", "equivalent_wavevectors": 12, "frequency_cm-1": 94, "speed_km_per_s": 4.8, "lifetime_ps": 10, "percent_of_heat": 1.2}], "heat_capacity_weighted_anharmonic_linewidth_percent_of_frequency": 0.87, "cubic_forces_at_classical_thermal_displacements_percent_of_harmonic": 12, "four_phonon_percent_of_heat_carrying_phonons_scattering": 4, "tunnelling_percent_of_conductivity": 2}, "ground_state": {"method": "r²SCAN+U", "program": "dft", "energy_above_hull_meV_per_atom": 38, "magnetic_order": "none"}, "notes_on_the_results": {"notes": ["The conductivity would be 4% higher without four-phonon scattering, and unchanged in the relaxation-time approximation.", "Our own correction for the longest sound waves, which phono3py's mesh samples poorly, gives 10% of the conductivity.", "By the fitted force constants, the lowest optical mode at Γ is 120 cm⁻¹, moving the atoms mostly perpendicular to c, with 62% of its kinetic energy on La, 19% on O and 11% on Se; and the lowest mode of the waves that double the cell, at L, is 49 cm⁻¹, moving the atoms mostly perpendicular to c, with 55% of its kinetic energy on La, 23% on O and 13% on Se. A mode can be low because its atoms are heavy, so these shares needn't show which atom is held most loosely.", "A separate calculation of its harmonic spectrum, by frozen waves, found no imaginary mode at its own wavevectors."]}, "run_times": {"this_property": ["Drawing of randomly displaced supercells: 2 s on 4 vCPUs (AMD EPYC).", "r²SCAN+U single point, 150 runs: from 11 s (27 atoms, 9 k-points) to 28 s (45 atoms, 2×2×2 k-mesh) on 4 vCPUs (AMD EPYC), summing to 46 min.", "r²SCAN+U single point, 12 runs (45 atoms, 12 k-points): 7 to 14 s each on 16 vCPUs (AMD EPYC), summing to 2.1 min.", "r²SCAN+U DFPT permittivity and Born charges with their ground state (9 atoms, 150 k-points, further k-points of its own for the field's response): 14 s on 16 vCPUs (AMD EPYC).", "phono3py and FourPhonon, phonon Boltzmann transport with three-phonon scattering and randomly sampled four-phonon processes, after a fit of force constants to given forces (9 atoms, 1,089 three-phonon q-points): 3.7 min on 16 vCPUs (AMD EPYC).", "Together these used 4.7 vCPU-hours."]}}